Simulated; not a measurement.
{"series": "Wet etching by HF, with 3 further water molecules: Ge(GeH₃)–GeH₃, with OH or F on the centre", "what_changes": "the number of F groups on the centre", "about": "These values are gathered from the members' own records, and the series may have further members that aren't given here. A pair of members is compared in the methods that have both. The methods disagree on it if two put it in opposite orders, each by more than any stated margin, and it's otherwise too close to tell if one is within that margin. Signs are counted likewise. A percentage is null where the mean size is within the margin. Agreement between methods doesn't show that they're right.", "quantities": [{"quantity": "the free-energy barrier at 25 °C, in kJ/mol, as the largest rise from the separate reactants, their complex or an intermediate", "methods_and_checks": ["Each cluster is a free molecule, whose name gives the bond that breaks after a dash, or as atoms 1 and 2 of its SMILES, and one step's rate isn't a film's etch rate. The functionals' values are def2-TZVPD single points by PySCF 2.15.1, in SMD water unless another continuum is named, on B3LYP-D4's structures, which a learned potential proposed, and with B3LYP-D4's vibrations. Any CCSD(T) is Psi4 1.11's DLPNO, with MP2's correction to the basis limit and ωB97M-V's solvation. The separate reactants are the cluster alone, and the etchant with its waters, each at 1 mol/L but for water, which is pure. Every method's barrier is along the path whose top is the lowest found by ωB97M-V, though it may start from a minimum beside that path, and every method's highest free energy is on that same path, which needn't be the lowest by the other methods. These calculations missed their check against measurements. ωB97M-V's barriers are 13 kJ/mol (17%) off on average for molecules in water, and order 49 of 53 clearly different pairs rightly, but its differences are about as far off as the measured ones are large. Against films' etch rates it's 27 kJ/mol (30%) off for Si, Ge and their compounds, and 44 (54%) too low for metals' oxides. It orders only 24 of 35 clear pairs of films rightly, and wrongly makes nitride faster than silica in dilute HF, and Ge slower than Si in H₂O₂."], "members": [{"member": "Ge(GeH₃)(OH)₂–GeH₃", "note": "Associative.", "ωB97M-V": 130.4, "PBE0-D3(BJ)": 127.1, "r²SCAN-D4": 120.7, "LC-ωPBE-D3(BJ)": 145.7, "ωB97M-V in C-PCM": 132.9}, {"member": "Ge(GeH₃)(OH)F–GeH₃", "note": "Associative.", "ωB97M-V": 138.6, "PBE0-D3(BJ)": 140.8, "r²SCAN-D4": 131.9, "LC-ωPBE-D3(BJ)": 158.2, "ωB97M-V in C-PCM": 150.1}, {"member": "Ge(GeH₃)F₂–GeH₃", "note": "Direct. Its record lists a doubt.", "ωB97M-V": 145.6, "PBE0-D3(BJ)": 149.5, "r²SCAN-D4": 140.2, "LC-ωPBE-D3(BJ)": 162.7, "ωB97M-V in C-PCM": 167.3}], "agreement": {"margin": 4.0, "all methods": {"on_each_member's_sign": {"agree": 3, "disagree": 0}, "on_each_pair's_order": {"agree": 3, "disagree": 0}}, "PBE0-D3(BJ) against ωB97M-V": {"on_each_member's_sign": {"agree": 3, "disagree": 0}, "on_each_pair's_order": {"agree": 3, "disagree": 0}, "mean_difference": 0.933, "mean_absolute_difference_as_percent_of_the_mean_size": 2.3, "mean_absolute_difference_in_changes_between_members_as_percent_of_their_mean_size": 47.4}, "r²SCAN-D4 against ωB97M-V": {"on_each_member's_sign": {"agree": 3, "disagree": 0}, "on_each_pair's_order": {"agree": 3, "disagree": 0}, "mean_difference": -7.27, "mean_absolute_difference_as_percent_of_the_mean_size": 5.3, "mean_absolute_difference_in_changes_between_members_as_percent_of_their_mean_size": 28.3}, "LC-ωPBE-D3(BJ) against ωB97M-V": {"on_each_member's_sign": {"agree": 3, "disagree": 0}, "on_each_pair's_order": {"agree": 3, "disagree": 0}, "mean_difference": 17.3, "mean_absolute_difference_as_percent_of_the_mean_size": 12.5, "mean_absolute_difference_in_changes_between_members_as_percent_of_their_mean_size": 28.3}, "ωB97M-V in C-PCM against ωB97M-V": {"on_each_member's_sign": {"agree": 3, "disagree": 0}, "on_each_pair's_order": {"agree": 3, "disagree": 0}, "mean_difference": 11.9, "mean_absolute_difference_as_percent_of_the_mean_size": 8.6, "mean_absolute_difference_in_changes_between_members_as_percent_of_their_mean_size": 126.3}}}, {"quantity": "the path's highest free energy above the separate reactants at 25 °C, in kJ/mol", "methods_and_checks": ["Each cluster is a free molecule, whose name gives the bond that breaks after a dash, or as atoms 1 and 2 of its SMILES, and one step's rate isn't a film's etch rate. The functionals' values are def2-TZVPD single points by PySCF 2.15.1, in SMD water unless another continuum is named, on B3LYP-D4's structures, which a learned potential proposed, and with B3LYP-D4's vibrations. Any CCSD(T) is Psi4 1.11's DLPNO, with MP2's correction to the basis limit and ωB97M-V's solvation. The separate reactants are the cluster alone, and the etchant with its waters, each at 1 mol/L but for water, which is pure. Every method's barrier is along the path whose top is the lowest found by ωB97M-V, though it may start from a minimum beside that path, and every method's highest free energy is on that same path, which needn't be the lowest by the other methods. These calculations missed their check against measurements. ωB97M-V's barriers are 13 kJ/mol (17%) off on average for molecules in water, and order 49 of 53 clearly different pairs rightly, but its differences are about as far off as the measured ones are large. Against films' etch rates it's 27 kJ/mol (30%) off for Si, Ge and their compounds, and 44 (54%) too low for metals' oxides. It orders only 24 of 35 clear pairs of films rightly, and wrongly makes nitride faster than silica in dilute HF, and Ge slower than Si in H₂O₂."], "members": [{"member": "Ge(GeH₃)(OH)₂–GeH₃", "ωB97M-V": 130.4, "PBE0-D3(BJ)": 127.1, "r²SCAN-D4": 120.7, "LC-ωPBE-D3(BJ)": 145.7, "ωB97M-V in C-PCM": 132.9}, {"member": "Ge(GeH₃)(OH)F–GeH₃", "ωB97M-V": 138.6, "PBE0-D3(BJ)": 140.8, "r²SCAN-D4": 131.9, "LC-ωPBE-D3(BJ)": 158.2, "ωB97M-V in C-PCM": 150.1}, {"member": "Ge(GeH₃)F₂–GeH₃", "ωB97M-V": 145.6, "PBE0-D3(BJ)": 149.5, "r²SCAN-D4": 140.2, "LC-ωPBE-D3(BJ)": 162.7, "ωB97M-V in C-PCM": 167.3}], "agreement": {"margin": 4.0, "all methods": {"on_each_member's_sign": {"agree": 3, "disagree": 0}, "on_each_pair's_order": {"agree": 3, "disagree": 0}}, "PBE0-D3(BJ) against ωB97M-V": {"on_each_member's_sign": {"agree": 3, "disagree": 0}, "on_each_pair's_order": {"agree": 3, "disagree": 0}, "mean_difference": 0.933, "mean_absolute_difference_as_percent_of_the_mean_size": 2.3, "mean_absolute_difference_in_changes_between_members_as_percent_of_their_mean_size": 47.4}, "r²SCAN-D4 against ωB97M-V": {"on_each_member's_sign": {"agree": 3, "disagree": 0}, "on_each_pair's_order": {"agree": 3, "disagree": 0}, "mean_difference": -7.27, "mean_absolute_difference_as_percent_of_the_mean_size": 5.3, "mean_absolute_difference_in_changes_between_members_as_percent_of_their_mean_size": 28.3}, "LC-ωPBE-D3(BJ) against ωB97M-V": {"on_each_member's_sign": {"agree": 3, "disagree": 0}, "on_each_pair's_order": {"agree": 3, "disagree": 0}, "mean_difference": 17.3, "mean_absolute_difference_as_percent_of_the_mean_size": 12.5, "mean_absolute_difference_in_changes_between_members_as_percent_of_their_mean_size": 28.3}, "ωB97M-V in C-PCM against ωB97M-V": {"on_each_member's_sign": {"agree": 3, "disagree": 0}, "on_each_pair's_order": {"agree": 3, "disagree": 0}, "mean_difference": 11.9, "mean_absolute_difference_as_percent_of_the_mean_size": 8.6, "mean_absolute_difference_in_changes_between_members_as_percent_of_their_mean_size": 126.3}}}, {"quantity": "the free energy of the whole reaction with the neutral reagent, between separate molecules with no explicit water at 25 °C, in kJ/mol", "methods_and_checks": ["Each cluster is a free molecule, whose name gives the bond that breaks after a dash, or as atoms 1 and 2 of its SMILES, and one step's rate isn't a film's etch rate. The functionals' values are def2-TZVPD single points by PySCF 2.15.1, in SMD water unless another continuum is named, on B3LYP-D4's structures, which a learned potential proposed, and with B3LYP-D4's vibrations. Any CCSD(T) is Psi4 1.11's DLPNO, with MP2's correction to the basis limit and ωB97M-V's solvation. The separate reactants are the cluster alone, and the etchant with its waters, each at 1 mol/L but for water, which is pure.", "Against eight measured equilibria, ωB97M-V's net reactions are 28 kJ/mol (109%) too favourable for the four in which HF replaces a borate's OH, and 6 (47%) off on average for the rest.", "Against the NBS tables (Wagman et al., J. Phys. Chem. Ref. Data 11, Suppl. 2, 1982), ωB97M-V in SMD hydrates a lone HF 14 kJ/mol (43%) too weakly, and a water 4 kJ/mol (16%) too strongly, which by itself makes the side with HF too high."], "members": [{"member": "Ge(GeH₃)(OH)₂–GeH₃", "ωB97M-V": -57.6, "PBE0-D3(BJ)": -43.6, "r²SCAN-D4": -58.6, "LC-ωPBE-D3(BJ)": -52.6, "CCSD(T)": -48.6, "ωB97M-V in C-PCM": -55.9}, {"member": "Ge(GeH₃)(OH)F–GeH₃", "ωB97M-V": -52.9, "PBE0-D3(BJ)": -39.0, "r²SCAN-D4": -53.5, "LC-ωPBE-D3(BJ)": -47.8, "CCSD(T)": -44.2, "ωB97M-V in C-PCM": -50.1}, {"member": "Ge(GeH₃)F₂–GeH₃", "ωB97M-V": -44.2, "PBE0-D3(BJ)": -29.9, "r²SCAN-D4": -44.1, "LC-ωPBE-D3(BJ)": -38.8, "CCSD(T)": -35.2, "ωB97M-V in C-PCM": -40.9}], "agreement": {"margin": 4.0, "all methods": {"on_each_member's_sign": {"agree": 3, "disagree": 0}, "on_each_pair's_order": {"agree": 3, "disagree": 0}}, "PBE0-D3(BJ) against ωB97M-V": {"on_each_member's_sign": {"agree": 3, "disagree": 0}, "on_each_pair's_order": {"agree": 3, "disagree": 0}, "mean_difference": 14.1, "mean_absolute_difference_as_percent_of_the_mean_size": 27.3, "mean_absolute_difference_in_changes_between_members_as_percent_of_their_mean_size": 3.0}, "r²SCAN-D4 against ωB97M-V": {"on_each_member's_sign": {"agree": 3, "disagree": 0}, "on_each_pair's_order": {"agree": 3, "disagree": 0}, "mean_difference": -0.5, "mean_absolute_difference_as_percent_of_the_mean_size": 1.1, "mean_absolute_difference_in_changes_between_members_as_percent_of_their_mean_size": 8.2}, "LC-ωPBE-D3(BJ) against ωB97M-V": {"on_each_member's_sign": {"agree": 3, "disagree": 0}, "on_each_pair's_order": {"agree": 3, "disagree": 0}, "mean_difference": 5.17, "mean_absolute_difference_as_percent_of_the_mean_size": 10.0, "mean_absolute_difference_in_changes_between_members_as_percent_of_their_mean_size": 3.0}, "CCSD(T) against ωB97M-V": {"on_each_member's_sign": {"agree": 3, "disagree": 0}, "on_each_pair's_order": {"agree": 3, "disagree": 0}, "mean_difference": 8.9, "mean_absolute_difference_as_percent_of_the_mean_size": 17.3, "mean_absolute_difference_in_changes_between_members_as_percent_of_their_mean_size": 2.2}, "ωB97M-V in C-PCM against ωB97M-V": {"on_each_member's_sign": {"agree": 3, "disagree": 0}, "on_each_pair's_order": {"agree": 3, "disagree": 0}, "mean_difference": 2.6, "mean_absolute_difference_as_percent_of_the_mean_size": 5.0, "mean_absolute_difference_in_changes_between_members_as_percent_of_their_mean_size": 11.9}}}]}